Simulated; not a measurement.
{"formula": "Ca2Au6Ge", "space_group": "Fm-3m", "property": "optical response and colour of a metal", "method": {"name": "r²SCAN", "program": "dft", "known_error": "In our tests on 21 metals, its reflectance near 633 nm missed the measured one by 4 percentage points in the median, but by 19 to 28 in copper, TiN and AuAl₂, and in an earlier test by 38 in VN."}, "notes": ["The spectrum is that of independent particles, without local fields or spin–orbit coupling. The free electrons' damping isn't calculated, but taken as 0.1 eV. The transitions between bands are smeared by 0.1 eV, and their lifetimes, which would smooth peaks and dips, are left out.", "A reflectance is a flat surface's at normal incidence, and the colour is that of its mirror reflection in daylight. They and ε are means over polarisations. The film is free-standing and has that mean ε, and the sunlight is AM1.5G. The sphere is far smaller than the wavelength, and a value for a range is a mean over photon energy. The dip is the lowest clear local minimum from 390 to 750 nm, and its place is only rough.", "r²SCAN puts the filled d bands of Au too high, so any transitions from them begin too low, in a true metal by some tenths of an eV.", "The lowest plasmon is taken as the first energy at which ε₁ rises through zero with an ε₂ under 2, or under 5 if that zero is sharp. The strongest peak of energy loss can lie far higher. Over 8 eV ε₁ often grazes zero, so the plasmon can be many eV wide, and another zero could have counted. Its energy hasn't been tested against measurement."], "caution": "The crystal's structure or ground state is in some doubt; see the notes after the results.", "structure": {"cell": {"a": 9.122}, "sites": [["Ca", "8c", 0.25, 0.25, 0.25], ["Au", "24e", 0.2766, 0, 0], ["Ge", "4a", 0, 0, 0]], "relaxed_in": "r²SCAN", "starting_structure": "a calculated one from the Alexandria database"}, "values": {"unscreened_plasma_energy_of_free_electrons_eV": 6.32, "lowest_plasmon_eV": 10.61, "interband_onset_eV": null, "reflectance_percent": {"450 nm": 72, "550 nm": 65, "633 nm": 61, "650 nm": 61}, "permittivity_at_633_nm": {"ε1": -7.6, "ε2": 15}, "dip_in_reflectance": {"wavelength_nm": 660, "reflectance_percent": 60}, "interband_ε2": {"0.5 eV": 72, "0.75 eV": 50, "1 eV": 24, "1.25 eV": 13, "1.5 eV": 9.0, "2 eV": 15, "3 eV": 4.0, "5 eV": 4.5}, "plasmonic_quality_−ε1/ε2_at_633_nm": 0.49, "colour_CIELAB": {"L*": 85, "a*": -3, "b*": -5, "C*": 5}, "sunlight_absorbed_by_an_opaque_piece_percent": 25, "daylight_through_a_10_nm_film_percent": 27, "absorption_of_a_small_sphere_in_water_um2_per_um3": {"400 to 700 nm": 25, "700 to 1350 nm": 4.3}, "mean_interband_ε2_from_800_to_2500_nm": 29}, "ground_state": {"method": "r²SCAN", "program": "dft", "energy_above_hull_meV_per_atom": 89, "magnetic_order": "none"}, "notes_on_the_results": {"notes": ["The mean ε₁ first rises through zero at 4.42 eV, but with an ε₂ of 4.3 that is too damped to count as a plasmon. With such a loss a zero counts only if its width is under a fifth of its energy, and this one's width is 3.46 eV. The lowest zero that is sharp, or has little loss, is the plasmon at 10.61 eV.", "Up to 8 eV, the mean ε₂ of the transitions between bands has local peaks of 15 at 2.1 eV and 4.8 at 4.8 eV. It is already over 1 at 0.3 eV, the lowest energy that is looked at, so no onset is given. A clear window, in which it stays under 1 just above the plasmon, is looked for only where the plasmon lies under 5 eV.", "Between 0.5 and 5 eV, a small sphere of it in water absorbs with its most prominent peak at 3.55 eV, where its cross-section for each volume is 87 μm² per μm³ and ε is −2.4 + 4.1i. The sphere's plasmon needs ε₁ near −3.5 and a small ε₂.", "The remaining notes are on the crystal's structure and ground state.", "Another structure of this formula, one from Alexandria in space group P-3m1, lies 57 meV per atom below the crystal."]}, "run_times": {"this_property": ["r²SCAN single point with independent-particle optics (9 atoms, 7×7×7 k-mesh, 140 bands, k·p interpolation between the k-points): 78 s on 4 vCPUs (Intel Xeon)."]}}